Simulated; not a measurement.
{"formula": "LaSn5", "space_group": "Immm", "property": "Bader charges", "method": {"name": "r²SCAN, with Bader's analysis of the density", "program": "our DFT code", "known_error": "In our tests on over 100 crystals, our DFT code's and VASP's mean charges of an element differed by 0.01 e in the median, and by about 0.3 e at most, in perchlorates, where our DFT code's match a calculation with all the electrons."}, "notes": ["Sites are numbered by element in the order of the structure's list, and are given only where an element's atoms differ by 0.05 e or more.", "A Bader charge is not an oxidation state: in a salt it's usually smaller, and in an alloy it also counts how the atoms share the space.", "Our own script averages the atoms' charges, and gives any maximum of the density on a bond between two like atoms of a non-metal or metalloid to those atoms.", "Electrons between the atoms, as in an electride, count as an atom's unless the density has a maximum there.", "The values leave out spin–orbit coupling.", "The remaining notes are on the crystal's structure and ground state.", "r²SCAN puts grey tin, the reference for Sn, about 0.1 eV per atom too far below white tin, the metal (against the real difference in Mehl et al., arXiv:2010.07168). So a metal's formation energy can be about 0.1 eV too high for each Sn atom, as our fit to measured intermetallics also finds, with a wide scatter. That changes its energy above the hull only where elemental Sn is a competing phase."], "structure": {"cell": {"a": 4.495, "b": 6.883, "c": 11.014}, "sites": [["La", "2a", 0, 0, 0], ["Sn", "2d", 0.5, 0, 0.5], ["Sn", "8l", 0, 0.2149, 0.3358]], "relaxed_in": "r²SCAN", "starting_structure": "a calculated one, made by putting other elements into a structure from the Materials Project or the Crystallography Open Database and relaxing it with the learned potential PET-OMat"}, "values": {"mean_charges_e": {"La": 1.44, "Sn": -0.29}, "charges_of_unlike_sites_e": {"Sn1": -0.16, "Sn2": -0.32}, "mean_basin_volumes_Å3": {"La": 24.9, "Sn": 29.1}}, "ground_state": {"method": "r²SCAN", "program": "our DFT code", "energy_above_hull_meV_per_atom": 36, "magnetic_order": "none"}, "run_times": {"this_property": ["Our DFT code, r²SCAN single point with Bader charges (6 atoms, 576 k-points): 21 s on 4 vCPUs (AMD EPYC)."]}}